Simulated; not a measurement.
{"formula": "AsPO5", "space_group": "P2_12_12_1", "property": "band gap under pressure", "method": {"name": "r²SCAN, from cells of slightly less and more volume with the shape and atoms relaxed, at 0 K", "program": "dft", "known_error": "In our tests of r²SCAN on nine mostly stiff crystals without moments, the gap's dE/d ln V was on average 1.0 eV from the measured one and its dE/dP 7 meV per GPa, though a soft crystal's error per GPa can be many times that."}, "notes": ["The remaining notes are on the crystal's structure and ground state.", "The gap in r²SCAN is typically 20 to 30% too narrow, by our tests."], "caution": "Some of these results are doubtful; see the notes after them.", "structure": {"cell": {"a": 4.549, "b": 8.181, "c": 8.471}, "sites": [["As", "4a", 0.1229, 0.1501, 0.4017], ["P", "4a", 0.1121, 0.534, 0.7828], ["O", "4a", 0.0436, 0.5037, 0.9597], ["O", "4a", 0.0886, 0.82, 0.0394], ["O", "4a", 0.1571, 0.5964, 0.2465], ["O", "4a", 0.1636, 0.0206, 0.8216], ["O", "4a", 0.2136, 0.7117, 0.7521]], "relaxed_in": "r²SCAN", "starting_structure": "a measured one from the Crystallography Open Database"}, "values": {"gap_slope_with_pressure_meV_per_GPa": 121, "gap_slope_with_log_volume_eV": -13.7, "least_direct_gap_slope_with_log_volume_eV": null, "hydrostatic_bulk_modulus_GPa": 113}, "ground_state": {"method": "r²SCAN", "program": "dft", "energy_above_hull_meV_per_atom": 0, "band_gap_eV": 3.26, "magnetic_order": "none"}, "notes_on_the_results": {"notes": ["With 2% less and more volume (steps of 0.02 in ln V), and the shape and atoms relaxed, the pressure changes by +2.32 and −2.20 GPa, which is a bulk modulus of 113 GPa. Each 1% of volume changes a by 0.19%, b by 0.68% and c by 0.12%.", "The r²SCAN gap changes by +261 meV when squeezed and by −287 meV when stretched, so dE/d ln V is −13.69 eV and dE/dP is 121.2 meV per GPa.", "The least direct gap changes by +253 meV when squeezed and by −314 meV when stretched. Those make no single slope. The squeezed side alone gives a dE/d ln V of −12.63 eV and the stretched side −15.68, and neither counts as a result.", "The remaining notes are on the crystal's structure and ground state.", "An estimate puts this formula's other structure higher. It rests on a stored DFT result in the DFT code's r²SCAN+rVV10, shifted by a fit to the scale of the DFT code's r²SCAN. Only the shift depends on a structure that a learned potential relaxed."]}, "run_times": {"this_property": ["r²SCAN relaxation in a fixed cell, 8 runs (28 atoms, 128 k-points): from 27 s (3 steps) to 52 s (7 steps) on 16 vCPUs (AMD EPYC), summing to 5.2 min.", "r²SCAN single point with band energies, 3 runs (28 atoms, 45 k-points): from 15 s (bands at 39 k-points) to 17 s (bands at 40 k-points) on 16 vCPUs (AMD EPYC), summing to 47 s.", "Together these used 95 vCPU-minutes."]}}